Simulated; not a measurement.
{"formula": "CaAuBi", "space_group": "F-43m", "property": "vacancy", "of": {"defect": "Au vacancy", "charge": 0}, "method": {"name": "r²SCAN+rVV10 supercell, relaxed in a fixed cell", "program": "dft", "known_error": "In 25 pure metals the vacancy's energy was 0.3 eV from the measured one on average and up to 1.1 eV off; no alloy or metallic compound was checked, and of magnetic compounds only two oxides, whose O vacancies were 0.3 and 0.9 eV too high."}, "notes": ["It is in a supercell of 48 atoms that repeats every 11.9 Å.", "Its cell was run without spin, so no moment was looked for. The defect shifts the Fermi level of so small a cell, so the energy can lie 0.5 eV above a lone defect's.", "In the compound the chemical potential of Au is at most its element's, and wherever it is lower, the vacancy costs less by as much.", "The values leave out spin–orbit coupling."], "caution": "Some of these results are doubtful; see the notes after them.", "values": {"formation_energy_with_its_atom_put_in_its_element_eV": 0.38, "the_same_with_no_atom_moved_eV": 0.64, "element_as": "fcc Au (space group Fm-3m)", "change_of_net_moment_muB": null}, "structure": {"cell": {"a": 6.866}, "sites": [["Ca", "4a", 0, 0, 0], ["Au", "4c", 0.25, 0.25, 0.25], ["Bi", "4b", 0.5, 0.5, 0.5]], "relaxed_in": "r²SCAN+rVV10", "starting_structure": "a measured one from the Crystallography Open Database"}, "ground_state": {"method": "r²SCAN+rVV10", "program": "dft", "energy_above_hull_meV_per_atom": 0, "magnetic_order": "none"}, "notes_on_the_results": {"notes": ["The energy with no atom moved is rough, since it adds the gain by relaxing as found on the relaxation's coarser k-points.", "Relaxing moves the nearest atoms: 4 Ca by 0.24 Å inwards; 4 Bi by 0.03 Å outwards.", "The final run's finer k-points raised the vacancy's energy by 0.09 eV, which is included. A learned potential (PET-OMat) gave DFT its first guess, and found no other low minimum by pushing the atoms around this vacancy.", "The remaining notes are on the crystal's structure and ground state.", "Learned potentials relaxed some other structures of this formula and put them higher, and DFT didn't calculate them, so one may still be lower."]}, "run_times": {"this_property": ["The learned potential PET-OMat, relaxations of a supercell with a vacancy (47 atoms, 1 defect position): 17 s on 16 vCPUs (Intel Xeon).", "r²SCAN+rVV10 relaxation in a fixed cell, 2 runs (3×3×3 k-mesh): 24 s (48 atoms, 3 steps) and 29 s (47 atoms, 4 steps) on 16 vCPUs (AMD EPYC).", "r²SCAN+rVV10 single point, 2 runs (3 atoms): 5 s (432 k-points) and 8 s (2,000 k-points) on 4 vCPUs (AMD EPYC).", "r²SCAN+rVV10 single point, 2 runs (47 atoms): 21 s (3×3×3 k-mesh) and 63 s (5×5×5 k-mesh) on 16 vCPUs (AMD EPYC).", "Together these used 42 vCPU-minutes.", "Its runs, timed or not, include those on the perfect crystal, but not any shared ones behind its element's energy."]}}